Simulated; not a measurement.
{"formula": "NiVTe4", "space_group": "C2/m", "property": "plasma frequency and Fermi velocity", "method": {"name": "r²SCAN+rVV10", "program": "The DFT code and BoltzTraP2 26.3.1", "known_error": "In our tests on 28 metals, its plasma frequencies missed the measured ones by 13% in the median and were mostly too high, most of all in the magnets Fe and FeSn, at 1.7 and 2.6 times the measured."}, "notes": ["BoltzTraP2 interpolated the bands from 1564 irreducible k-points. The sums over the Fermi surface are at 300 K, without spin–orbit coupling. The plasma frequency is Drude's, unscreened. All electrons are taken to have one mean free path λ, which isn't calculated. Correlations that make electrons heavier are left out.", "These are the figures of the magnetic order that is given, and can change much with that order.", "The remaining notes are on the crystal's structure and ground state.", "r²SCAN+rVV10 can give a metal moments that are too large, or that the real one lacks, and can choose the wrong order."], "structure": {"cell": {"a": 13.456, "b": 3.717, "c": 6.79, "beta": 117.93}, "sites": [["Ni", "2a", 0, 0, 0], ["V", "2d", 0, 0.5, 0.5], ["Te", "4i", 0.1263, 0, 0.8005], ["Te", "4i", 0.3815, 0, 0.7316]], "relaxed_in": "r²SCAN+rVV10", "starting_structure": "a calculated one from the Alexandria database"}, "values": {"plasma_frequency_eV": 2.67, "rms_fermi_velocity_1e5_m_per_s": 4.26, "resistivity_times_mean_free_path_1e-16_ohm_m2": 31.5, "lowest_plasma_frequency_eV": 1.9, "highest_plasma_frequency_eV": 3.29, "resistivity_times_mean_free_path_along_best_axis_1e-16_ohm_m2": 20.7, "resistivity_times_mean_free_path_along_worst_axis_1e-16_ohm_m2": 54.1}, "ground_state": {"method": "r²SCAN+rVV10", "program": "dft", "energy_above_hull_meV_per_atom": 96, "magnetic_order": "antiferromagnetic"}, "notes_on_the_results": {"notes": ["The plasma frequency is 3.29 eV along b, 2.66 at 16° from [10−1] and 1.90 at 24° from [101], with a root mean square of 2.67. On their own k-mesh, these sums have 0.38 states per eV and atom at the Fermi level.", "The resistivity times λ is 20.7 × 10⁻¹⁶ Ω m² along b, 35.3 at 19° from c and 54.1 at 19° from the normal to the bc plane, with a harmonic mean of 31.5."]}, "run_times": {"this_property": ["r²SCAN+rVV10 single point with band energies, 9 runs (12 atoms, 384 k-points, spin-polarised): from 51 s (bands at 88 k-points) to 90 s (bands at 320 k-points) on 16 vCPUs (AMD EPYC), summing to 11 min.", "BoltzTraP2, band interpolation and Boltzmann transport, 4 runs (12 atoms, 18 bands): from 3 s (88 irreducible k-points) to 14 s (1,564 irreducible k-points) on 4 vCPUs (AMD EPYC), summing to 25 s.", "Together these used 2.8 vCPU-hours."]}}